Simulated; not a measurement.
{"formula": "Sr4Zn3Si5", "space_group": "P-6m2", "property": "relaxed structure and formation energy", "method": {"name": "r²SCAN", "program": "dft", "known_error": "On alloys and other crystals with few anions or none in our tests, it missed measured formation enthalpies by 0.05 eV per atom and volumes by 1.5% on average. Its competing phases and elements may have used any of our builds. Put on one zero, their energies agreed within 0.13 meV per atom in nine of ten, but about one magnetic run in fifty ended in another state."}, "notes": ["A learned potential took the relaxation's first steps, and DFT finished it. No distortion of lower symmetry was looked for, except any that an order of spins or orbitals brings, so the crystal may be unstable against one.", "The hull is built from a list of measured and predicted phases of these elements, in the same method. Most of those were relaxed by a learned potential and then loosely by DFT, which in a few left the potential's cell as it was.", "The states at the Fermi level are averaged over about 0.1 eV.", "A label such as Sr1 counts that element's sites, in the structure's order.", "The formation energy is relative to fcc Sr (ferromagnetic in r²SCAN, unlike the real metal; the moments lower that metal by about 8 meV per Sr atom), hcp Zn and diamond Si.", "Our list of phases has no other structure of this formula, so none was compared.", "The relaxed crystal is itself among the listed phases, one from the Materials Project."], "values": {"formation_energy_eV_per_atom": -0.479, "energy_above_hull_meV_per_atom": 39, "cohesive_energy_eV_per_atom": 3.39, "band_gap_eV": 0.0, "states_at_fermi_level_per_eV_per_atom": 0.3, "unenhanced_sommerfeld_coefficient_mJ_per_K2_per_mol_of_atoms": 0.7, "density_g_per_cm3": 4.02, "volume_Å3_per_atom": 23.64, "magnetic_order": "none", "dimensions_of_bonding": 3, "is_polar": false, "nearest_neighbours_Å": {"Si–Si": 2.44, "Zn–Si": 2.44, "Sr–Zn": 3.32, "Sr–Si": 3.33}, "neighbours": {"Sr1": "6 Si (3 at 3.33 and 3 at 3.34 Å) and 6 Zn (3 at 3.34 and 3 at 3.36 Å)", "Sr2": "3 Zn at 3.32 Å and 9 Si (3 at 3.35 and 6 at 3.37 Å)", "Zn1 and Zn2": "3 Si at 2.44 Å and 6 Sr at 3.32 to 3.36 Å", "Si1 and Si3": "3 Si at 2.44 Å and 6 Sr at 3.37 Å", "Si2 and Si4": "3 Zn at 2.44 Å and 6 Sr at 3.33 to 3.35 Å"}, "lowest_mixture_of_other_formulas": [{"formula": "Sr3Zn2Si4", "space_group": "C2/m", "share_of_atoms": 0.75, "formation_energy_eV_per_atom": -0.518, "structure_is_from": "Alexandria"}, {"formula": "SrZnSi", "space_group": "P6_3/mmc", "share_of_atoms": 0.25, "formation_energy_eV_per_atom": -0.519, "structure_is_from": "the Materials Project"}], "energy_above_that_mixture_meV_per_atom": 39}, "structure": {"cell": {"a": 4.232, "c": 18.297}, "sites": [["Sr", "2g", 0, 0, 0.1248], ["Sr", "2g", 0, 0, 0.3733], ["Zn", "1c", "1/3", "2/3", 0], ["Zn", "2i", "2/3", "1/3", 0.2507], ["Si", "1d", "1/3", "2/3", 0.5], ["Si", "1e", "2/3", "1/3", 0], ["Si", "1f", "2/3", "1/3", 0.5], ["Si", "2h", "1/3", "2/3", 0.2481]], "relaxed_in": "r²SCAN", "before_relaxation": {"source": "a calculated one from the Materials Project", "space_group": "P-6m2", "cell": {"a": 4.264, "c": 18.295}, "sites": [["Sr", "2g", 0, 0, 0.125], ["Sr", "2g", 0, 0, 0.3737], ["Zn", "1c", "1/3", "2/3", 0], ["Zn", "2i", "2/3", "1/3", 0.2509], ["Si", "1d", "1/3", "2/3", 0.5], ["Si", "1e", "2/3", "1/3", 0], ["Si", "1f", "2/3", "1/3", 0.5], ["Si", "2h", "1/3", "2/3", 0.2489]]}}, "notes_on_the_results": {"notes": ["No lower state came from starting with parallel or opposed spins.", "Its electrons could fill whole bands, but these overlap the next by at least 1.45 eV."]}, "run_times": {"relaxation_and_ground_state": ["r²SCAN single point, 7 runs (12 atoms): from 9 s (162 k-points, light settings) to 26 s (162 k-points, spin-polarised, light settings) on 4 vCPUs (AMD EPYC), summing to 2.1 min.", "r²SCAN single point, 3 runs (24 atoms, spin-polarised, light settings): from 11 s (81 k-points) to 26 s (100 k-points) on 16 vCPUs (AMD EPYC), summing to 61 s.", "r²SCAN relaxation (12 atoms, 162 k-points, 5 steps): 11 s on 16 vCPUs (AMD EPYC).", "r²SCAN single point with band energies (12 atoms, 243 k-points, bands at 96 k-points): 12 s on 16 vCPUs (AMD EPYC).", "Together these used 31 vCPU-minutes."]}}